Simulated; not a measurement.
{"formula": "Al8O5(BO4)(BO3)3", "space_group": "C2/m", "property": "band gap", "method": {"name": "HSE06, without phonons or spin–orbit coupling, but for the values that name the coupling", "program": "dft"}, "notes": ["Coordinates of k are in the reciprocal axes of the conventional cell."], "structure": {"cell": {"a": 14.753, "b": 5.536, "c": 15.057, "beta": 91.1}, "sites": [["Al", "4e", 0.25, 0.25, 0], ["Al", "4f", 0.25, 0.25, 0.5], ["Al", "4i", 0.0694, 0, 0.0687], ["Al", "4i", 0.1704, 0, 0.3442], ["Al", "4i", 0.3062, 0, 0.1583], ["Al", "4i", 0.362, 0, 0.3371], ["Al", "8j", 0.0014, 0.2439, 0.7554], ["B", "4i", 0.1115, 0, 0.6127], ["B", "4i", 0.1234, 0, 0.8827], ["B", "4i", 0.3726, 0, 0.6304], ["B", "4i", 0.3986, 0, 0.8963], ["O", "4i", 0.0565, 0, 0.9512], ["O", "4i", 0.0703, 0, 0.2835], ["O", "4i", 0.0734, 0, 0.7992], ["O", "4i", 0.1798, 0, 0.5516], ["O", "4i", 0.1962, 0, 0.0622], ["O", "4i", 0.2591, 0, 0.2674], ["O", "4i", 0.2902, 0, 0.4329], ["O", "4i", 0.3328, 0, 0.9584], ["O", "4i", 0.4193, 0, 0.2239], ["O", "4i", 0.4334, 0, 0.6994], ["O", "8j", 0.0656, 0.2843, 0.1355], ["O", "8j", 0.0789, 0.2174, 0.6435], ["O", "8j", 0.1604, 0.286, 0.4045], ["O", "8j", 0.1813, 0.2162, 0.8937]], "relaxed_in": "r²SCAN", "starting_structure": "a calculated one from the Open Quantum Materials Database"}, "values": {"band_gap_eV": 6.19, "gap_type": "indirect, but nearly direct", "valence_top_at": "zone-boundary point k = (1, 0, −0.5)", "conduction_bottom_at": "Γ", "least_direct_gap_eV": 6.2, "least_direct_gap_at": "Γ", "band_gap_with_spin_orbit_eV": 6.19}, "ground_state": {"method": "r²SCAN", "program": "dft", "energy_above_hull_meV_per_atom": 0, "band_gap_eV": 5.0, "magnetic_order": "none"}, "notes_on_the_results": {"notes": ["Spin–orbit coupling doesn't change the gap in r²SCAN on this structure, and so is taken not to change HSE06's."], "on_the_method": {"known_error": "In our tests on 19 crystals other than halides to which it gave over 6 eV, HSE06 missed the measured gap, mostly an edge of absorption, by 0.65 eV on average, and was usually too narrow."}}, "run_times": {"this_property": ["HSE06 single point with band energies (60 atoms, 12 k-points, bands at 3 k-points): 40 s on 16 vCPUs (AMD EPYC).", "r²SCAN+SOC single point with band energies (60 atoms, 16 k-points, with a search for the band edges over many further k-points): 40 s on 16 vCPUs (AMD EPYC).", "Together these used 21 vCPU-minutes.", "Of these, the runs added for a study of the band edges with spin–orbit coupling (methods run: r²SCAN+SOC) used 11 vCPU-minutes.", "A calculation may also rest on runs that weren't added for it."]}}